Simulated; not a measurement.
{"formula": "CsRb2CrCl8", "space_group": "P2/m", "property": "relaxed structure and formation energy", "method": {"name": "r²SCAN+U+rVV10 (U = 1 eV on Cr)", "program": "dft", "known_error": "On oxides and halides with a U in our tests, it missed measured formation enthalpies by 0.03 eV per atom and volumes by 2% on average. Its competing phases and elements may have used any of our builds. Put on one zero, their energies agreed within 0.13 meV per atom in nine of ten, but about one magnetic run in fifty ended in another state."}, "notes": ["A learned potential took the relaxation's first steps, and DFT finished it. No distortion of lower symmetry was looked for, except any that an order of spins or orbitals brings, so the crystal may be unstable against one.", "The hull is built from a list of measured and predicted phases of these elements, in the same method. Most of those were relaxed by a learned potential and then loosely by DFT, which in a few left the potential's cell as it was.", "The energies of the metals with a U, and of O₂, F₂ and Cl₂, each have a shift that is fitted to measured formation enthalpies.", "The states at the Fermi level are averaged over about 0.1 eV.", "A label such as Cl1 counts that element's sites, in the structure's order.", "The formation energy is relative to bcc Cs, bcc Rb, Cr's fitted energy and Cl₂'s fitted energy.", "Our list of phases has no other structure of this formula, so none was compared.", "r²SCAN+U+rVV10 can choose the wrong magnetic order, or give one to a crystal that really has none."], "caution": "Some of these results are doubtful; see the notes after them.", "values": {"formation_energy_eV_per_atom": -1.597, "energy_above_hull_meV_per_atom": 87, "band_gap_eV": 0.0, "states_at_fermi_level_per_eV_per_atom": 0.52, "unenhanced_sommerfeld_coefficient_mJ_per_K2_per_mol_of_atoms": 1.24, "density_g_per_cm3": 3.19, "volume_Å3_per_atom": 27.75, "magnetic_order": "ferrimagnetic", "kind_of_order_is_decided_in_this_method": false, "net_moment_μB_per_formula_unit": 0.19, "dimensions_of_bonding": 3, "is_polar": false, "nearest_neighbours_Å": {"Cr–Cl": 2.32, "Cl–Cl": 2.59, "Rb–Cl": 3.19, "Cs–Cl": 3.67}, "neighbours": {"Cs": "12 Cl at 3.67 to 3.79 Å [distorted CsCl₁₂ icosahedron]", "Rb": "10 Cl at 3.19 to 3.45 Å", "Cr": "6 Cl (4 at 2.32 and 2 at 2.35 Å) [CrCl₆ octahedron, angles 87 to 93°]", "Cl1": "1 Cr at 2.35 Å, 2 Rb at 3.45 Å and 2 Cs at 3.68 and 3.79 Å", "Cl2": "1 Cl at 2.59 Å, 2 Rb at 3.19 and 3.20 Å and 2 Cs at 3.67 Å", "Cl3": "1 Cr at 2.32 Å, 3 Rb (1 at 3.23, 1 at 3.30 and 1 at 3.32 Å) and 1 Cs at 3.72 Å"}, "lowest_mixture_of_other_formulas": [{"formula": "Cs3Cr2Cl9", "space_group": "P6_3/mmc", "share_of_atoms": 0.389, "formation_energy_eV_per_atom": -1.889, "structure_is_from": "the Materials Project"}, {"formula": "RbCl3", "space_group": "Pnma", "share_of_atoms": 0.333, "formation_energy_eV_per_atom": -1.216, "structure_is_by_analogy": true}, {"formula": "Rb3Cr2Cl9", "space_group": "P6_3/mmc", "share_of_atoms": 0.194, "formation_energy_eV_per_atom": -1.846, "structure_is_by_analogy": true}, {"formula": "RbCl", "space_group": "Pm-3m", "share_of_atoms": 0.083, "formation_energy_eV_per_atom": -2.226, "structure_is_from": "the Materials Project"}], "energy_above_that_mixture_meV_per_atom": 87}, "structure": {"cell": {"a": 5.459, "b": 6.879, "c": 9.214, "beta": 105.73}, "sites": [["Cs", "1a", 0, 0, 0], ["Rb", "2n", 0.3523, 0.5, 0.6778], ["Cr", "1c", 0, 0, 0.5], ["Cl", "2m", 0.354, 0, 0.7128], ["Cl", "2n", 0.237, 0.5, 0.0005], ["Cl", "4o", 0.1709, 0.2374, 0.3768]], "relaxed_in": "r²SCAN+U+rVV10 (U = 1 eV on Cr)", "before_relaxation": {"source": "a calculated one from the Alexandria database", "space_group": "P2/m", "cell": {"a": 5.712, "b": 6.981, "c": 9.697, "beta": 104.91}, "sites": [["Cs", "1a", 0, 0, 0], ["Rb", "2n", 0.3502, 0.5, 0.6873], ["Cr", "1c", 0, 0, 0.5], ["Cl", "2m", 0.3277, 0, 0.6994], ["Cl", "2n", 0.2455, 0.5, 0.0019], ["Cl", "4o", 0.175, 0.2333, 0.3904]]}}, "notes_on_the_results": {"notes": ["The RbCl in the mixture lies 5 meV per atom below its usual form, which is in space group Fm-3m (COD 9009736).", "The magnetic order is undecided, since the lowest states are too close to rank with confidence.", "Occupations of the d shells' natural orbitals, out of 1 for each spin, with U = 1 eV on Cr: Cr, majority 0.99, 0.97, 0.79, 0.43, 0.41 and minority 0.29, 0.28, 0.11, 0.10 × 2.", "The electrons with a U may settle in several states, and this is the lowest that a search found in this cell.", "The crystal comes out as a metal with its U, which suits insulators: a U favours moments, and an order of charges or orbitals that would open a gap can be missed."]}, "run_times": {"relaxation_and_ground_state": ["The learned potential PET-OMat, first guess at the structure, which DFT may not use (12 atoms): 13 s on 4 vCPUs (AMD EPYC).", "r²SCAN+U+rVV10 single point, 7 runs (12 atoms): from 23 s to 39 s (both of those: 30 k-points, spin-polarised) on 4 vCPUs (Intel Xeon), summing to 3.2 min.", "r²SCAN+U+rVV10 single point, 23 runs (spin-polarised): from 6 s (24 atoms, 12 k-points, light settings) to 5.1 min (48 atoms, 80 k-points) on 16 vCPUs, summing to 12 min.", "r²SCAN+U+rVV10 search for the lowest filling of the orbitals, 2 runs (spin-polarised, light settings): 83 s (24 atoms, 9 k-points) and 2.1 min (12 atoms, 12 k-points) on 4 vCPUs (Intel Xeon).", "r²SCAN+U+rVV10 relaxation, 3 runs (spin-polarised): from 36 s (12 atoms, 112 k-points, 6 steps) to 4.3 min (24 atoms, 160 k-points, 7 steps) on 16 vCPUs (Intel Xeon), summing to 6.0 min.", "r²SCAN+U+rVV10 single point with band energies (24 atoms, 160 k-points, bands at 129 k-points, spin-polarised): 47 s on 16 vCPUs (AMD EPYC).", "Together these used 5.6 vCPU-hours."]}}